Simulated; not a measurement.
{"formula": "Ca2IrZn", "space_group": "Amm2", "property": "orbital make-up of the electronic states", "method": {"name": "r²SCAN, with Löwdin's projections of the states", "program": "our DFT code", "known_error": "In our tests on 61 crystals, our DFT code and VASP agreed within 0.05 eV on a centre and 1 point on a share nine times in ten, but another choice of orbitals often changes a share by 10 to 60% of itself, and typically moves a centre by 0.1 eV, or by 0.3 for an early metal's d and 0.7 for a metal's p."}, "notes": ["Our DFT code projects the states on free atoms' orbitals, made orthogonal by Löwdin's method, and our own script averages over energy, so counts and shares are approximate.", "A shell's centre is the mean energy of the middle 80% of its filled states, over all its element's atoms, and its marks are the means around their 10% and 90% points. Its count includes its share of the bonds, so a formally empty shell has one too.", "In our tests against measurement (in arXiv:1505.05245 and arXiv:2007.11150), r²SCAN put the d states of Zn and Cd 1.6 to 3.2 eV too high.", "Energies are from the Fermi level, and states are counted down to −12 eV, or −17 for Zn 3d. A shell may have gaps between its marks, so its centre is a mean and needn't be a level. Weight in a distant band can pull a mark far out, and the centre too.", "Densities of states are of both spins, and are converged to about 5%, except beside narrow peaks and in dips. Those at the Fermi level are averaged over about 0.1 eV, so beside a steep edge they take in its tail.", "The empty d shell of Ca is projected on for the shares, and not for the counts.", "The d shell of Ca is wide enough to take in part of the neighbours' states, so its weight at the Fermi level can be too high.", "These states are calculated without spin–orbit coupling, which would split Ir 5d."], "caution": "Some of these results are doubtful; see the notes after them.", "values": {"filled_shells": {"Ir 5d": {"electrons_per_atom": 8.8, "centre_eV": -1.89, "lower_mark_eV": -2.9, "upper_mark_eV": -1.0}, "Zn 3d": {"electrons_per_atom": 10.0, "centre_eV": -7.4, "lower_mark_eV": -7.5, "upper_mark_eV": -7.3}}, "states_at_the_fermi_level_per_eV_per_atom": 0.39, "mean_states_per_eV_per_atom_in_ranges_from_the_fermi_level": {"−1.5 to 0 eV": 0.61, "−0.3 to 0 eV": 0.41, "0 to 0.3 eV": 0.44, "0 to 1.5 eV": 0.61}, "shares_at_the_fermi_level_percent": {"Ca 3d": 30, "Ir 5d": 25, "Zn 3d": 1, "the rest": 44}, "states_at_the_fermi_level_per_eV_per_atom_of_its_element": {"Ca 3d": 0.24, "Ir 5d": 0.39, "Zn 3d": 0.008}}, "structure": {"cell": {"a": 4.255, "b": 4.244, "c": 10.541}, "sites": [["Ca", "2a", 0, 0, 0], ["Ca", "2b", 0.5, 0, 0.2834], ["Ir", "2a", 0, 0, 0.7011], ["Zn", "2b", 0.5, 0, 0.5833]], "relaxed_in": "r²SCAN", "starting_structure": "a calculated one from the Alexandria database"}, "ground_state": {"method": "r²SCAN", "program": "our DFT code", "energy_above_hull_meV_per_atom": 46, "magnetic_order": "none"}, "notes_on_the_results": {"notes": ["Within 1.5 eV of the Fermi level the density of states, per eV and atom and averaged over about 0.1 eV, is highest (1.47) at the lower end of that range. Within 1.5 eV of the Fermi level it is lowest (0.23) at −0.65 eV.", "The rest of the states lies in shells that aren't named, such as most elements' outer s, or in no orbital, as between the atoms. At the Fermi level it is so large that the named shells are a poor description. Most metals' empty p shells aren't projected on, so their neighbours' counts and shares take in part of that weight."]}, "run_times": {"this_property": ["Our DFT code, r²SCAN single point with density of states, 2 runs (4 atoms, 648 k-points, 4,624-point k-mesh for the density of states): 17 to 18 s each on 16 vCPUs (AMD EPYC).", "Of these, the runs added for the analysis of the shells (methods run: r²SCAN) used 4.5 vCPU-minutes.", "Of these, the runs added for the analysis of the Fermi level (methods run: r²SCAN) used 4.8 vCPU-minutes.", "A calculation may also rest on runs that weren't added for it."]}}